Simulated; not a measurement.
{"title": "A matched pair for the selective deposition of Mo: Mo(NtBu)₂(NMe₂)₂, with no inhibitor, on Cu(111) and on SiO₂", "precursor": "Mo(NtBu)₂(NMe₂)₂ [bis(tert-butylimido)bis(dimethylamido)molybdenum]", "co-reactant": "H₂ [hydrogen]", "series": ["Selective deposition: Mo(NtBu)₂(NMe₂)₂ [bis(tert-butylimido)bis(dimethylamido)molybdenum], with no inhibitor, on two surfaces. The first is each member in turn, and the second is amorphous SiO₂ with 4.1 OH per nm²", "Selective deposition: each precursor, with no inhibitor, on two surfaces. The first is bare Cu(111), and the second is amorphous SiO₂ with 4.1 OH per nm²"], "method": "Plane-wave PAW DFT, on periodic slabs. Learned potentials quenched any glass and proposed the poses and paths, and r²SCAN+rVV10 refined the lowest, so it gives the structures, bond lengths and charges. The other functionals' energies are single points on those structures, with hybrids only where the slab has a gap. A lower pose or path may exist, and only a few sorts of first reaction were searched.", "known_errors": "Such calculations failed our test of whether they predict a measured selectivity. A kinetic rule, which we fixed beforehand, turned their energies into a call of growth on one surface, on the other, or with no selectivity. It was right for 22 of 50 published cases (44%), where always saying “no selectivity” is right for 25. Of the 25 selective cases it got 6 and had 3 backwards, and it called 9 of the other 25 selective. Where all the functionals agreed it was right for 19 of 38. On 24 further cases it got 11, as does that same guess. This tests the slabs, the energies and that rule together, and says nothing of any one energy's accuracy. The simpler comparisons of rates that are given here weren't tested themselves, and neither they nor the methods' agreement should be read as a forecast of whether or where a film grows. Each surface is one small, ideal patch, which is taken to stay as it is. A rate is that of the most reactive site that was found, however scarce, so a face with few such sites can seem as reactive as one with many. Steps, grain boundaries, dirt, later reactions, the precursor's decomposition in the gas and the growth of nuclei are left out, so a ratio of first steps' rates isn't a film's selectivity. This method's transition states missed our check against measurements: r²SCAN+rVV10 put 18 of 19, mostly of small molecules on silicon and metals, lower against the gas than experiments do, and was off by 0.38 eV on average (76% of their mean size, or 3.7 decades in a rate at 250 °C), and rev-vdW-DF2 by 0.30 eV (59%). A second check judged r²SCAN+rVV10's mean errors by pass marks that we fixed beforehand. Its measurements are mostly of small molecules, and its desorptions mostly of weakly bound ones, near 200 K. The 55 free-energy barriers to desorption from metals were 22% off, mostly too high, which passes, but is no better than guessing one value for all (rev-vdW-DF2 was 30% off, mostly too low, and misses). Without Au and Ag r²SCAN+rVV10's error is 32%, which would miss. The 31 on bare oxides and graphite were 18% off, which passes (rev-vdW-DF2 was 29% off, and misses). The 20 prefactors of desorption were 1.5 decades off, mostly too high, which only just passes, but is no better than guessing one value for all. The 16 free-energy barriers to a first reaction on metals were 26% off, mostly too low, which misses (rev-vdW-DF2 was 26% off, mostly too low, and misses). The 14 free-energy barriers to a layer's decomposition on metals were 51% off, mostly too high, which misses, and is no better than guessing one value for all (rev-vdW-DF2 was 50% off, and misses). The worst was four times too high, in a perfect layer that left its fragments no free site, and 3 more layers gave no value. The 10 chances that a precursor reacts at a collision were 4.2 decades off, too high in 8, which misses, and is no better than guessing one value for all (rev-vdW-DF2 was 4.0 decades off, too high in 8, and misses). About half of those references are our estimates from the dose that saturates a face, whereas the calculation is for its best site. The 12 chances that H₂ or CH₄ reacts at a collision with a metal were 1.6 decades off, too high in 12, which passes (rev-vdW-DF2 was 1.0 decades off, too high in 10, and passes). The 43 full layers' densities were 27% off, which misses. On metals the outcome was right for 42 of 43 molecules that react on heating, and 18 of 27 that leave whole, which misses. Another 5 of its slowest cases hadn't ended. No rate was checked for a precursor of Mo, Ru or Hf, on a native oxide, or for any precursor on a layer. The SiO₂ slab isn't in its lowest form. The values here count from the slab as it was prepared, unless they say otherwise.", "definitions": "Energies are electronic ones, in eV, with no zero-point term. A binding energy, a top and a reaction energy count from the surface and the molecule apart, and are negative where they lie lower. A reaction's top is its highest saddle, or what stands in for one, and its products may lie higher still. Its barrier is that top above the whole molecule's bound state, as it's given. No barrier was searched between that state and the gas or a path's start, so the desorption barrier is taken as the binding's size. A reaction's values are those of the site where its path was followed, and its product may lie lower at another. A table of the fastest reaction's rates takes each method's own fastest at each temperature. A star marks what is bound to the surface, and ·H a molecule or ligand that has taken up a hydrogen.", "rates": {"about": "Rates are by transition-state theory, from each named method's energies on r²SCAN+rVV10's structures, with a value for each temperature. The spread is the range of the methods' logarithms. rev-vdW-DF2 and optB88-vdW are close kin, so their agreement shows little. Gases are ideal, with their translation, rigid rotation, symmetry number and spin. Calculated vibrations are r²SCAN+rVV10's harmonic ones, of the whole molecule and of the surface's light atoms that it engages. A small imaginary one counts as real, and any under 50 cm⁻¹ is raised to that. Estimated vibrations come from a rule of ours, which turns a gas's rigid motions into soft vibrations and is fitted to calculated ones, so their prefactors are only typical ones. On 919 calculated states, most of them outside that fit, it misses the free energy's thermal part by 12% on average (about 13-fold in a rate at 280 °C), and by far more with bulky ligands, so it's shifted to match a like calculated state where there is one. Where H₂ meets a precursor's fragment, the estimate for a top or an added product is instead the median of the like calculated ones, which misses those by 7% on average. Every site is taken to cover 0.2 nm², to match the calculated one, to ignore its neighbours and to trap each molecule that strikes it while it's empty. Desorption follows from that by detailed balance. “At once” marks a constant over kT/h, about 10¹³ s⁻¹, where this theory fails and no spread is given. A reaction's rate is how fast an unreacted site is converted for good, if that were its only reaction. A product can fall back until its by-product leaves, or until a further step uses it up, which is assumed to take a second. Only the time that a site spends unreacted is counted, so a rate can exceed that step's. A reaction with no barrier, whose product lies below the bound molecule, is taken straight from the gas, with no wait as that molecule, so its rate is an upper limit. An H atom that splits off an arriving molecule on a metal is assumed not to return. The rate includes the wait for a molecule, so it can't exceed the collisions, and methods that all reach that limit may still differ on the barrier. Tunnelling, other conformers and a weakly bound molecule's free gliding are left out, so the spread isn't the whole error. These are single steps on an ideal face, and not rates of growth.", "celsius": [150, 250, 350], "pressures_Pa": {"precursor": 10, "co-reactant": 100}}, "surfaces": {"Cu(111)": {"is": "bare Cu(111)", "work_function_eV": {"r²SCAN+rVV10": 4.94}}, "SiO₂": {"is": "amorphous SiO₂ with 4.1 OH per nm²", "note": "This is one patch of 1.5 nm² of one glass, whose sites differ from each other and from other patches'. It has strained small rings, and hollows about 5 Å deep.", "slab's_band_edges_from_the_vacuum_eV": {"r²SCAN+rVV10": {"highest_filled": -8.15, "lowest_empty": -1.93}, "HSE06-D3(BJ)": {"highest_filled": -9.09, "lowest_empty": -1.75}}}}, "precursor_on_the_clean_surfaces": {"Cu(111)": {"cell": "1.48 nm², 108 atoms before the gas, 3×3 k-points and 510 eV", "whole_molecule": {"held_by": "3 bonds between its N and the face's Cu and 3 bonds between its Mo and the face's Cu", "shortest_distances_Å": {"its N to the face's Cu": 2.09, "its Mo to the face's Cu": 2.87}, "its_most_stretched_bond": "Mo–N, by 5%", "bader_charge_of_the_bound_molecule_e": -0.11, "binding_energy_eV": {"r²SCAN+rVV10": -1.97, "rev-vdW-DF2": -1.24, "optB88-vdW": -1.43, "spread": "0.73 eV (37%)"}, "vibrations": "calculated", "desorption": {"log10_prefactor_per_second_at_250_C": 22.7, "log10_rate_constant_per_second": {"r²SCAN+rVV10": [-0.1, 4.3, 7.2], "rev-vdW-DF2": [8.6, 11.3, "at once"], "optB88-vdW": [6.3, 9.5, 11.6], "spread": [8.7, 7.0, null]}}}, "fastest_reaction_by_r²SCAN+rVV10_at_250_C": {"equation": "Mo(NtBu)₂(NMe₂)₂ → Mo(NtBu)₂(NMe₂)* + NMe₂*", "doubts": ["Some of these results are doubtful; see the notes after them."], "sort": "scission of its Mo–NMe₂ bond", "lengths_at_its_top_Å": {"Mo–N, parting": 3.27}, "bader_charge_of_the_gas's_atoms_at_its_end_e": -0.32, "barrier_eV": {"r²SCAN+rVV10": 0.83, "rev-vdW-DF2": 0.79, "optB88-vdW": 0.78, "spread": "0.05 eV (6%)"}, "top_eV": {"r²SCAN+rVV10": -1.14, "rev-vdW-DF2": -0.44, "optB88-vdW": -0.65, "spread": "0.70 eV (61%)"}, "reaction_energy_eV": {"r²SCAN+rVV10": -2.28, "rev-vdW-DF2": -1.52, "optB88-vdW": -1.75, "spread": "0.76 eV (33%)"}, "vibrations": "calculated", "log10_prefactor_per_second_at_250_C": 13.8, "notes_on_the_results": {"doubts": ["Its reaction energy is that of a lower form of the product, to which no way was calculated."]}}, "log10_rate_of_the_fastest_reaction_per_site_per_second": {"r²SCAN+rVV10": [3.9, 4.0, 2.8], "rev-vdW-DF2": [0.2, -2.0, -2.5], "optB88-vdW": [2.6, 0.1, -1.3], "spread": [3.7, 6.0, 5.3]}, "other_reactions": [{"equation": "Mo(NtBu)₂(NMe₂)₂ → C₁₂H₂₉MoN₄* + H*, by C–H scission", "doubts": ["Some of these results are doubtful; see the notes after them."], "r²SCAN+rVV10": {"top_eV": -0.83, "reaction_energy_eV": -1.39}, "notes_on_the_results": {"doubts": ["Its reaction energy is that of a lower form of the product, to which no way was calculated."]}}, {"equation": "Mo(NtBu)₂(NMe₂)₂ → Mo(NtBu)(NMe₂)₂* + NtBu*", "r²SCAN+rVV10": {"top_eV": -0.81, "reaction_energy_eV": -2.16}}]}, "SiO₂": {"cell": "1.45 nm², 101 atoms before the gas, 1×1 k-points and 540 eV", "whole_molecule": {"held_by": "2 hydrogen bonds between its N and the face's H", "shortest_distances_Å": {"its N to the face's H": 1.77}, "bader_charge_of_the_bound_molecule_e": 0.15, "binding_energy_eV": {"r²SCAN+rVV10": -1.36, "rev-vdW-DF2": -1.24, "optB88-vdW": -1.6, "HSE06-D3(BJ)": -1.43, "ωB97M-V": -1.3, "spread": "0.36 eV (26%)"}, "vibrations": "calculated", "desorption": {"log10_prefactor_per_second_at_250_C": 21.2, "log10_rate_constant_per_second": {"r²SCAN+rVV10": [6.0, 8.9, 10.9], "rev-vdW-DF2": [7.5, 10.1, 11.9], "optB88-vdW": [3.1, 6.6, 8.9], "HSE06-D3(BJ)": [5.2, 8.3, 10.3], "ωB97M-V": [6.7, 9.5, 11.4], "spread": [4.4, 3.5, 3.0]}}}, "fastest_reaction_by_r²SCAN+rVV10_at_250_C": {"equation": "O–H* + Mo(NtBu)₂(NMe₂)₂ → O–Mo(NtBu)₂(NMe₂)* + HNMe₂", "doubts": ["Some of these results are doubtful; see the notes after them."], "sort": "exchange of its NMe₂ with the face's O–H", "reaction_energy_with_the_by_product_in_the_gas_eV": {"r²SCAN+rVV10": -1.48, "rev-vdW-DF2": -1.34, "optB88-vdW": -1.65, "HSE06-D3(BJ)": -1.62, "ωB97M-V": -1.53, "spread": "0.31 eV (21%)"}, "desorption_barrier_of_the_by_product_eV": {"r²SCAN+rVV10": 0.76, "rev-vdW-DF2": 0.64, "optB88-vdW": 0.73, "HSE06-D3(BJ)": 0.6, "ωB97M-V": 0.75, "spread": "0.16 eV (21%)"}, "vibrations": "calculated", "notes_on_the_results": {"doubts": ["No barrier was found on the path to its product, so its rate is an upper limit."]}}, "log10_rate_of_the_fastest_reaction_per_site_per_second": {"r²SCAN+rVV10": [4.2, 4.1, 4.1], "rev-vdW-DF2": [4.2, 4.1, 4.1], "optB88-vdW": [4.2, 4.1, 4.1], "HSE06-D3(BJ)": [4.2, 4.1, 4.1], "ωB97M-V": [4.2, 4.1, 4.1], "spread": [0.0, 0.0, 0.0]}, "other_reactions": [{"equation": "O–H* + Mo(NtBu)₂(NMe₂)₂ → O–Mo(NtBu)(NHtBu)(NMe₂)₂*", "doubts": ["Some of these results are doubtful; see the notes after them."], "r²SCAN+rVV10": {"top_eV": -1.3, "reaction_energy_eV": -1.75}, "notes_on_the_results": {"doubts": ["At 250 °C its product mostly falls back.", "Another proposed path, which might be lower, came to nothing in DFT."]}}]}}, "co_reactant_on_the_clean_surface": {"Cu(111)": {"cell": "0.88 nm², 64 atoms before the gas, 4×4 k-points and 510 eV", "whole_molecule": {"held_by": "no bond or hydrogen bond, going by distances", "shortest_distances_Å": {"its H to the face's Cu": 2.99}, "bader_charge_of_the_bound_molecule_e": -0.01, "binding_energy_eV": {"r²SCAN+rVV10": -0.04, "rev-vdW-DF2": -0.04, "optB88-vdW": -0.06, "spread": "0.02 eV"}, "vibrations": "calculated", "desorption": {"log10_prefactor_per_second_at_250_C": 11.4, "log10_rate_constant_per_second": {"r²SCAN+rVV10": [11.9, 11.8, 11.7], "rev-vdW-DF2": [12.0, 11.9, 11.8], "optB88-vdW": [11.8, 11.7, 11.6], "spread": [0.2, 0.2, 0.2]}}}, "fastest_reaction_by_r²SCAN+rVV10_at_250_C": {"equation": "H₂ → H* + H*", "doubts": ["Some of these results are doubtful; see the notes after them."], "sort": "scission of its H–H bond", "lengths_at_its_top_Å": {"H–H, parting": 0.91}, "bader_charge_of_the_gas's_atoms_at_its_end_e": -0.6, "barrier_eV": {"r²SCAN+rVV10": 0.37, "rev-vdW-DF2": 0.57, "optB88-vdW": 0.68, "spread": "0.31 eV (84%)"}, "top_eV": {"r²SCAN+rVV10": 0.33, "rev-vdW-DF2": 0.53, "optB88-vdW": 0.62, "spread": "0.29 eV (88%)"}, "reaction_energy_eV": {"r²SCAN+rVV10": -0.73, "rev-vdW-DF2": -0.38, "optB88-vdW": -0.28, "spread": "0.45 eV (62%)"}, "vibrations": "calculated", "log10_prefactor_per_second_at_250_C": 9.6, "notes_on_the_results": {"doubts": ["By r²SCAN+rVV10 at 250 °C its H could return within a second, so its rate holds only if that H is carried off.", "Its reaction energy is that of a lower form of the product, to which no way was calculated."]}}, "log10_rate_of_the_fastest_reaction_per_site_per_second": {"r²SCAN+rVV10": [0.7, 1.4, 1.8], "rev-vdW-DF2": [-1.7, -0.6, 0.2], "optB88-vdW": [-2.8, -1.5, -0.6], "spread": [3.5, 2.9, 2.4]}}}, "co_reactant_on_what_the_precursor_leaves_at_250_C": {"SiO₂": {"the_fragment": "It's the product of O–H* + Mo(NtBu)₂(NMe₂)₂ → O–Mo(NtBu)₂(NMe₂)* + HNMe₂. The fragment is taken as given. By r²SCAN+rVV10 at 250 °C and 10 Pa it forms at 10^4.1 s⁻¹ for each site. An atom that is called the face's may be the fragment's.", "cell": "1.45 nm², 138 atoms before the gas, 1×1 k-points and 540 eV", "whole_molecule": {"held_by": "no bond or hydrogen bond, going by distances", "shortest_distances_Å": {"its H to the face's Si": 3.31}, "bader_charge_of_the_bound_molecule_e": 0.0, "binding_energy_eV": {"r²SCAN+rVV10": -0.06, "rev-vdW-DF2": -0.07, "optB88-vdW": -0.1, "HSE06-D3(BJ)": -0.09, "ωB97M-V": -0.08, "spread": "0.04 eV"}, "vibrations": "calculated", "desorption": {"log10_prefactor_per_second_at_250_C": 12.5, "log10_rate_constant_per_second": {"r²SCAN+rVV10": [12.9, 12.8, 12.8], "rev-vdW-DF2": [12.8, 12.7, 12.7], "optB88-vdW": [12.4, 12.4, 12.4], "HSE06-D3(BJ)": [12.5, 12.5, 12.5], "ωB97M-V": [12.6, 12.6, 12.6], "spread": [0.5, 0.4, 0.4]}}}, "fastest_reaction_by_r²SCAN+rVV10_at_250_C": {"equation": "Mo(NtBu)₂(NMe₂)* + H₂ → MoH(NtBu)₂* + HNMe₂", "sort": "transfer of its hydrogen to the fragment's NMe₂", "lengths_at_its_top_Å": {"H–H, parting": 0.97, "H–N, forming": 1.46, "Mo–H, forming": 1.89}, "barrier_eV": {"r²SCAN+rVV10": 1.22, "rev-vdW-DF2": 1.27, "optB88-vdW": 1.3, "HSE06-D3(BJ)": 1.25, "ωB97M-V": 1.34, "spread": "0.12 eV (10%)"}, "top_eV": {"r²SCAN+rVV10": 1.17, "rev-vdW-DF2": 1.2, "optB88-vdW": 1.2, "HSE06-D3(BJ)": 1.16, "ωB97M-V": 1.26, "spread": "0.10 eV (9%)"}, "reaction_energy_with_the_by_product_in_the_gas_eV": {"r²SCAN+rVV10": 0.88, "rev-vdW-DF2": 0.88, "optB88-vdW": 0.93, "HSE06-D3(BJ)": 0.7, "ωB97M-V": 0.62, "spread": "0.31 eV (35%)"}, "desorption_barrier_of_the_by_product_eV": {"r²SCAN+rVV10": 1.06, "rev-vdW-DF2": 0.93, "optB88-vdW": 1.07, "HSE06-D3(BJ)": 0.96, "ωB97M-V": 1.06, "spread": "0.14 eV (13%)"}, "vibrations": "calculated", "log10_prefactor_per_second_at_250_C": 10.2}, "log10_rate_of_the_fastest_reaction_per_site_per_second": {"r²SCAN+rVV10": [-10.7, -8.0, -6.1], "rev-vdW-DF2": [-11.1, -8.3, -6.4], "optB88-vdW": [-11.1, -8.3, -6.4], "HSE06-D3(BJ)": [-10.7, -7.9, -6.0], "ωB97M-V": [-11.9, -8.9, -6.9], "spread": [1.2, 1.0, 0.9]}, "other_reactions": [{"equation": "Mo(NtBu)₂(NMe₂)* + H₂ → MoH(NtBu)(NHtBu)(NMe₂)*", "doubts": ["Some of these results are doubtful; see the notes after them."], "r²SCAN+rVV10": {"top_eV": 1.37, "reaction_energy_eV": 0.03}, "notes_on_the_results": {"doubts": ["At 250 °C its product mostly falls back.", "Its reaction energy is that of a lower form of the product, to which no way was calculated."]}}]}}, "comparison": {"about": "These are calculated steps on ideal slabs, and no forecast of whether or where a film grows, even where the methods agree. A rule that we built on such steps called 22 of 50 published cases of selective deposition rightly (44%), where always saying “no selectivity” gets 25. What follows comes from the same states as the rates above. The precursor's uptake is how often an empty site gains it for at least a second. Where the bound molecule stays that long, every collision is assumed to count, less any that a calculated saddle before that state turns back. Otherwise it's the collisions times the chance of its likeliest reaction that leaves its central atom there. It has a range where a product can fall back or carry that atom off, or where the whole molecule, if it ignored its neighbours, would fill most sites but leaves within a second, as the further step that uses that state up takes a second or no time. Where r²SCAN+rVV10 has a by-product leave within that second, its calculated exit is the further step, and gives no range.", "log10_of_the_precursor's_uptake_on_Cu(111)_over_that_on_SiO₂": {"r²SCAN+rVV10": [0.0, 0.0, "-1.3 to -0.3"], "rev-vdW-DF2": [-4.0, "-6.1 to -4.9", "-6.6 to -5.6"], "optB88-vdW": [-1.5, "-4.0 to -3.0", "-5.4 to -3.9"], "spread": [4.0, 6.1, 5.3]}, "at_250_C": "By r²SCAN+rVV10, on Cu(111) the precursor is taken up by reacting (Mo(NtBu)₂(NMe₂)₂ → Mo(NtBu)₂(NMe₂)* + NMe₂*), at about 10^4 s⁻¹. On SiO₂ the precursor is taken up by reacting (O–H* + Mo(NtBu)₂(NMe₂)₂ → O–Mo(NtBu)₂(NMe₂)* + HNMe₂), at about 10^4 s⁻¹. On SiO₂ DFT didn't search for a barrier on the way to that path's start, so the rate may be too high. Its calculated uptake is within tenfold on the two by r²SCAN+rVV10, but at least tenfold faster on SiO₂ by rev-vdW-DF2 and optB88-vdW. It's over 1 s⁻¹ on both by r²SCAN+rVV10 and optB88-vdW."}, "run_times": {"about": "Measured hours of all the calculations that this pair draws on, most of which other records share. A card is a GPU.", "programs": ["dft", "dft", "PET-MAD-S 1.6.0", "dft-python", "simple-dftd3 1.7"], "r²SCAN+rVV10": {"core_hours": 3295.68}, "rev-vdW-DF2": {"core_hours": 152.52}, "optB88-vdW": {"core_hours": 170.67}, "HSE06-D3(BJ)": {"core_hours": 2.9, "card_hours": 0.08}, "ωB97M-V": {"core_hours": 14.73, "card_hours": 0.17}, "searches, and other runs": {"core_hours": 394.93, "card_hours": 0.12}}}